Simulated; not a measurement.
{"formula": "Sr2CuRhO6", "space_group": "I4/m", "property": "magnetocrystalline anisotropy and orbital moments", "method": {"name": "r²SCAN with spin–orbit coupling, by second variation with a local stand-in for r²SCAN's exchange–correlation kernel in the spins' response", "program": "dft", "known_error": "On 20 ferromagnetic metals in our tests, given their measured structures and orders, it had the measured easy direction for 15 and the anisotropy constant within a factor of two for 10, but another order can reverse its sign."}, "notes": ["These values belong to the calculated collinear order, which may well not be the real one, and another order would have others.", "The finest k-mesh has 2,744 points, with 76 empty bands and a smearing of 0.1 eV.", "An element's sites are numbered as they come in the structure.", "The remaining notes are on the crystal's structure and ground state.", "Without a U, r²SCAN can turn an insulating oxide or halide with moments into a metal.", "r²SCAN can give a metal moments that are too large, or that the real one lacks, and can choose the wrong order."], "caution": "The crystal's structure or ground state is in some doubt; see the notes after the results.", "values": {"anisotropy_constant_MJ_per_m3": null}, "structure": {"cell": {"a": 5.428, "c": 8.121}, "sites": [["Sr", "4d", 0, 0.5, 0.25], ["Cu", "2a", 0, 0, 0], ["Rh", "2b", 0, 0, 0.5], ["O", "4e", 0, 0, 0.2602], ["O", "8h", 0.2031, 0.3004, 0]], "relaxed_in": "r²SCAN", "starting_structure": "a calculated one from the Alexandria database"}, "ground_state": {"method": "r²SCAN", "program": "dft", "energy_above_hull_meV_per_atom": 25, "magnetic_order": "ferromagnetic"}, "notes_on_the_results": {"notes": ["None of the figures below is given as a value, since it is an oxide or a halide that comes out as a metal, which is often false and then spoils the anisotropy.", "Spin–orbit coupling is added to the collinear state by second variation. In r²SCAN the spin moments within atomic spheres are Cu 0.79, Rh 1.15, O1 0.26, O2 0.28 μB. The net spin moment gives μ₀M = 0.39 T. The magnetic atoms are taken to be those of Cu and Rh.", "The spins come out lying in the plane at right angles to c. Along c they cost 0.73 meV per magnetic atom more, so K = −1.95 MJ/m³, to within about 0.08 from the k-points and their smearing.", "Orbital moments within atomic spheres, in second variation, with the spins along c and then along a, and positive where parallel to the atom's spin: Cu 0.063 and 0.050; Rh 0.024 and 0.042; O1 0.000 and 0.006; O2 0.005 and 0.004 μB.", "The remaining notes are on the crystal's structure and ground state.", "The Cu and Rh ions lie on a symmetry axis and, by a rough count from the net moment, may have their d level partly filled, and no run started from a Jahn–Teller distortion that alternates from ion to ion. So r²SCAN could have missed a gap that needs such a distortion, or an order of the orbitals or charges.", "The ground state leaves out spin–orbit coupling, which is strong on Rh, and can change or remove the moments, and with them the order and any gap."]}, "run_times": {"this_property": ["r²SCAN single point with force-theorem magnetic anisotropy, 2 runs (10 atoms, 7×7×7 k-mesh, spin-polarised): 31 s and 1.9 min (14×14×14 k-mesh for the non-self-consistent bands) on 16 vCPUs.", "pymatgen, Ewald sums of magnetic dipoles: 2 s on 4 vCPUs (AMD EPYC).", "Together these used 38 vCPU-minutes."]}}